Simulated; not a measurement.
{"formula": "CuAlTeSe", "space_group": "I2_12_12_1", "property": "dielectric response", "method": {"name": "r²SCAN perturbation theory, at 0 K", "program": "dft"}, "notes": ["In our tests on crystals that have gaps under 1.5 eV and no Pb or Bi, the electronic permittivity was up to 40% off.", "Our six compounds of Cu had electronic permittivities 15 to 38% too high.", "The indices and the reflectance, at normal incidence, hold well below the gap and above the vibrations, and the polarisability is by Clausius and Mossotti's relation. A single permittivity is a mean over directions, and the single index and the reflectance follow from the mean electronic permittivity. The principal indices are listed lowest first, and the birefringence is their spread.", "Tensors have x along a and y in the plane of a and b, and a Born tensor is that of the atom at its site's listed position, with a row for each direction of the field.", "The listed frequencies are harmonic, at Γ and transverse, with each degenerate set given once. Stability away from Γ wasn't calculated.", "The static permittivity is for a cell that keeps its shape, so it leaves out any part from a piezoelectric strain.", "The values leave out spin–orbit coupling.", "The remaining notes are on the crystal's structure and ground state.", "r²SCAN puts Cu's and Ag's filled d levels too high, so such a compound's gap is typically 0.6 to 1.1 eV too narrow, and can close.", "With spin–orbit coupling a gap in r²SCAN is usually too narrow, so it needn't be nearer the real one than the gap without."], "caution": "Some of these results are doubtful; see the notes after them.", "structure": {"cell": {"a": 5.835, "b": 5.831, "c": 11.495}, "sites": [["Cu", "4c", 0, 0.25, 0.1362], ["Al", "4c", 0, 0.25, 0.6341], ["Te", "4b", 0.25, 0.0091, 0], ["Se", "4a", 0.7447, 0, 0.25]], "relaxed_in": "r²SCAN", "starting_structure": "a calculated one from the Open Quantum Materials Database"}, "values": {"static_permittivity": 9.7, "electronic_permittivity": 7.84, "ionic_permittivity": 1.86, "refractive_index": 2.8, "principal_refractive_indices": [2.792, 2.8, 2.808], "birefringence": 0.017, "reflectance_below_the_gap": 0.224, "electronic_polarisability_Å3_per_formula_unit": 16.2, "static_permittivity_tensor": [[9.49, 0, 0], [0, 9.76, 0], [0, 0, 9.87]], "electronic_permittivity_tensor": [[7.79, 0, 0], [0, 7.89, 0], [0, 0, 7.84]], "born_charges_e": [{"site": "Cu", "mean": 0.84, "tensor": [[0.85, 0.06, 0], [0.2, 0.87, 0], [0, 0, 0.81]]}, {"site": "Al", "mean": 2.49, "tensor": [[2.41, -0.08, 0], [0.14, 2.48, 0], [0, 0, 2.6]]}, {"site": "Te", "mean": -1.45, "tensor": [[-1.46, 0, -0.6], [0, -1.24, 0], [-0.54, 0, -1.65]]}, {"site": "Se", "mean": -1.89, "tensor": [[-1.8, 0, 0], [0, -2.1, -0.61], [0, -0.59, -1.76]]}], "infrared_active_frequencies_cm-1": [60, 60, 84, 91, 105, 143, 153, 155, 170, 171, 175, 179, 307, 310, 312, 334, 336], "permittivity_that_each_adds": [0.0, 0.0, 0.01, 0.02, 0.04, 0.09, 0.04, 0.0, 0.09, 0.03, 0.12, 0.01, 0.54, 0.13, 0.19, 0.33, 0.24], "other_optical_frequencies_cm-1": [88, 155, 173, 340], "highest_polar_longitudinal_frequency_cm-1": 358}, "ground_state": {"method": "r²SCAN", "program": "dft", "energy_above_hull_meV_per_atom": 26, "magnetic_order": "none"}, "notes_on_the_results": {"notes": ["The k-mesh may be coarse for the vibrations. It wasn't refined further, since a small error in their forces would change the static permittivity by under 4%.", "The least direct gap is only 1.21 eV in r²SCAN, whose gaps are usually too narrow, so the electronic permittivity and the figures that follow from it may be too large. In our tests r²SCAN's ε∞ was 7% above measurement in GaAs, but 29% in Cu₂O, whose band edge has d states.", "Of the 1.86 that the ions add to the mean permittivity, 0.54 comes from the vibration at 307 cm⁻¹ (kinetic energy 76% Al and 16% Se), 0.33 from that at 334 cm⁻¹ (89% Al) and 0.24 from that at 336 cm⁻¹ (86% Al and 14% Se). The lowest vibration that adds 0.1 or more is at 175 cm⁻¹ (47% Se, 35% Cu and 17% Te), and adds 0.12. The polar vibrations' mean frequency, weighted by what each adds and taken over inverse squares, is 252 cm⁻¹. That leaves out those under 143 cm⁻¹, which together add only 0.07.", "The lowest optical vibration's kinetic energy is 48% Cu, 30% Te and 18% Se, and the highest one's 91% Al."], "on_the_method": {"known_error": "In our tests against measurements, in r²SCAN, electronic permittivities over 5, in transition metals' compounds, were typically 16% too high (12 crystals), and static ones under 20 in those compounds were 13% off (10, mostly measured at room temperature)."}}, "run_times": {"this_property": ["r²SCAN DFPT Γ-point phonons, permittivity and Born charges with their ground state (8 atoms, 128 k-points, further k-points of its own for the field's response): 75 s on 16 vCPUs (AMD EPYC)."]}}